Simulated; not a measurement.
{"formula": "Ba5Cr5O14", "space_group": "C2/m", "property": "shifts of the vibrations at Γ with pressure", "method": {"name": "harmonic modes at Γ, from force constants by displacements in r²SCAN+U, in cells with 1% less and more volume, with the shape and atoms relaxed, in the same magnetic order", "program": "The DFT code, with our own scripts for the modes and their slopes", "known_error": "We haven't tested a magnet's slopes against measurement, but in 14 insulators without moments, half of 62 measured slopes, all under 10 cm⁻¹ per GPa, were met within 0.4."}, "notes": ["A Grüneisen parameter is −d ln ν/d ln V, and a slope is that times the frequency over the bulk modulus, both at zero pressure and 0 K.", "A line whose frequency is imaginary or zero is given no shift.", "In our tests, two codes' Grüneisen parameters differed by up to 0.15 for lines above 170 cm⁻¹, and mostly by up to 0.4 for those from 90 to 150, and none under 90 was compared. For a line near 90 cm⁻¹ that pressure softens fast, they were −5.9 and −4.4.", "Polar modes are taken at their transverse frequencies.", "A negative frequency is an imaginary one.", "The remaining notes are on the crystal's structure and ground state.", "In our tests on oxides, the gap in r²SCAN with a U missed measured ones by 0.5 eV on average, and was about as often too wide as too narrow.", "r²SCAN+U can choose the wrong magnetic order, or give one to a crystal that really has none.", "With a U, an order of the d orbitals can distort a crystal far more than it really does."], "caution": "Some of these results are doubtful; see the notes after them.", "structure": {"cell": {"a": 9.958, "b": 5.726, "c": 11.945, "beta": 90.3}, "sites": [["Ba", "2a", 0, 0, 0], ["Ba", "4i", 0.332, 0, 0.5781], ["Ba", "4i", 0.3346, 0, 0.2304], ["Cr", "2c", 0, 0, 0.5], ["Cr", "4i", 0.0038, 0, 0.2899], ["Cr", "4i", 0.332, 0, 0.8665], ["O", "4i", 0.1529, 0, 0.3972], ["O", "4i", 0.1658, 0, 0.8064], ["O", "4i", 0.3324, 0, 0.008], ["O", "8j", 0.0723, 0.2241, 0.6004], ["O", "8j", 0.0842, 0.2498, 0.1918]], "relaxed_in": "r²SCAN+U (U = 1 eV on Cr)", "starting_structure": "a calculated one from the Materials Project"}, "values": {"highest_mode_slope_cm-1_per_GPa": 4.5, "highest_mode_gruneisen_parameter": 0.58, "least_gruneisen_parameter_of_modes_from_50_cm-1": 0.23, "modes": [{"frequency_cm-1": -30, "symmetry": "Bu", "allowed_in": "infrared", "gruneisen_parameter": null, "slope_cm-1_per_GPa": null, "kinetic_energy_and_motion": "Ba 62%, O 36%"}, {"frequency_cm-1": -30, "symmetry": "Au", "allowed_in": "infrared", "gruneisen_parameter": null, "slope_cm-1_per_GPa": null, "kinetic_energy_and_motion": "Ba 62%, O 36%"}, {"frequency_cm-1": 70, "symmetry": "Bg", "allowed_in": "Raman", "gruneisen_parameter": 1.9, "slope_cm-1_per_GPa": 1.2, "kinetic_energy_and_motion": "Ba 54%, Cr 25%, O 21%"}, {"frequency_cm-1": 70, "symmetry": "Ag", "allowed_in": "Raman", "gruneisen_parameter": 2.0, "slope_cm-1_per_GPa": 1.3, "kinetic_energy_and_motion": "Ba 54%, Cr 24%, O 21%"}, {"frequency_cm-1": 84, "symmetry": "Au", "allowed_in": "infrared", "gruneisen_parameter": 2.7, "slope_cm-1_per_GPa": 2.1, "kinetic_energy_and_motion": "Ba 68%, O 19%"}, {"frequency_cm-1": 86, "symmetry": "Bu", "allowed_in": "infrared", "gruneisen_parameter": 2.4, "slope_cm-1_per_GPa": 1.9, "kinetic_energy_and_motion": "Ba 70%, O 18%"}, {"frequency_cm-1": 95, "symmetry": "Ag", "allowed_in": "Raman", "gruneisen_parameter": 2.1, "slope_cm-1_per_GPa": 1.8, "kinetic_energy_and_motion": "Ba 98%"}, {"frequency_cm-1": 97, "symmetry": "Bu", "allowed_in": "infrared", "gruneisen_parameter": 2.2, "slope_cm-1_per_GPa": 1.9, "kinetic_energy_and_motion": "Ba 85%"}, {"frequency_cm-1": 114, "symmetry": "Ag", "allowed_in": "Raman", "gruneisen_parameter": 2.2, "slope_cm-1_per_GPa": 2.4, "kinetic_energy_and_motion": "Ba 94%"}, {"frequency_cm-1": 115, "symmetry": "Bg", "allowed_in": "Raman", "gruneisen_parameter": 2.2, "slope_cm-1_per_GPa": 2.3, "kinetic_energy_and_motion": "Ba 94%"}, {"frequency_cm-1": 116, "symmetry": "Bu", "allowed_in": "infrared", "gruneisen_parameter": 0.9, "slope_cm-1_per_GPa": 1.0, "kinetic_energy_and_motion": "Ba 52%, O 46%"}, {"frequency_cm-1": 118, "symmetry": "Au", "allowed_in": "infrared", "gruneisen_parameter": 0.8, "slope_cm-1_per_GPa": 0.8, "kinetic_energy_and_motion": "Ba 55%, O 44%"}, {"frequency_cm-1": 121, "symmetry": "Ag", "allowed_in": "Raman", "gruneisen_parameter": 2.5, "slope_cm-1_per_GPa": 2.8, "kinetic_energy_and_motion": "Ba 99%"}, {"frequency_cm-1": 123, "symmetry": "Bu", "allowed_in": "infrared", "gruneisen_parameter": 2.5, "slope_cm-1_per_GPa": 2.8, "kinetic_energy_and_motion": "Ba 98%"}, {"frequency_cm-1": 133, "symmetry": "Bg", "allowed_in": "Raman", "gruneisen_parameter": 3.0, "slope_cm-1_per_GPa": 3.7, "kinetic_energy_and_motion": "O 99%"}, {"frequency_cm-1": 140, "symmetry": "Bu", "allowed_in": "infrared", "gruneisen_parameter": 3.0, "slope_cm-1_per_GPa": 3.8, "kinetic_energy_and_motion": "O 43%, Ba 41%, Cr 16%"}, {"frequency_cm-1": 141, "symmetry": "Ag", "allowed_in": "Raman", "gruneisen_parameter": 2.8, "slope_cm-1_per_GPa": 3.6, "kinetic_energy_and_motion": "Ba 50%, O 30%, Cr 20%"}, {"frequency_cm-1": 142, "symmetry": "Au", "allowed_in": "infrared", "gruneisen_parameter": 2.8, "slope_cm-1_per_GPa": 3.7, "kinetic_energy_and_motion": "O 48%, Ba 36%, Cr 17%"}, {"frequency_cm-1": 142, "symmetry": "Bg", "allowed_in": "Raman", "gruneisen_parameter": 2.7, "slope_cm-1_per_GPa": 3.6, "kinetic_energy_and_motion": "Ba 49%, O 29%, Cr 22%"}, {"frequency_cm-1": 145, "symmetry": "Au", "allowed_in": "infrared", "gruneisen_parameter": 2.7, "slope_cm-1_per_GPa": 3.6, "kinetic_energy_and_motion": "O 92%"}, {"frequency_cm-1": 145, "symmetry": "Bu", "allowed_in": "infrared", "gruneisen_parameter": 3.1, "slope_cm-1_per_GPa": 4.2, "kinetic_energy_and_motion": "Ba 52%, O 25%, Cr 23%"}, {"frequency_cm-1": 167, "symmetry": "Ag", "allowed_in": "Raman", "gruneisen_parameter": 0.8, "slope_cm-1_per_GPa": 1.2, "kinetic_energy_and_motion": "O 95%"}, {"frequency_cm-1": 169, "symmetry": "Bg", "allowed_in": "Raman", "gruneisen_parameter": 0.9, "slope_cm-1_per_GPa": 1.4, "kinetic_energy_and_motion": "O 95%"}, {"frequency_cm-1": 170, "symmetry": "Au", "allowed_in": "infrared", "gruneisen_parameter": 2.19, "slope_cm-1_per_GPa": 3.4, "kinetic_energy_and_motion": "O 57%, Cr 28%"}, {"frequency_cm-1": 173, "symmetry": "Bu", "allowed_in": "infrared", "gruneisen_parameter": 2.24, "slope_cm-1_per_GPa": 3.5, "kinetic_energy_and_motion": "O 55%, Cr 28%, Ba 17%"}, {"frequency_cm-1": 186, "symmetry": "Ag", "allowed_in": "Raman", "gruneisen_parameter": 1.51, "slope_cm-1_per_GPa": 2.6, "kinetic_energy_and_motion": "Cr 60%, O 39%"}, {"frequency_cm-1": 211, "symmetry": "Au", "allowed_in": "infrared", "gruneisen_parameter": 1.43, "slope_cm-1_per_GPa": 2.8, "kinetic_energy_and_motion": "O 86%"}, {"frequency_cm-1": 214, "symmetry": "Bg", "allowed_in": "Raman", "gruneisen_parameter": 1.39, "slope_cm-1_per_GPa": 2.7, "kinetic_energy_and_motion": "O 100%"}, {"frequency_cm-1": 219, "symmetry": "Bg", "allowed_in": "Raman", "gruneisen_parameter": 1.46, "slope_cm-1_per_GPa": 2.9, "kinetic_energy_and_motion": "O 64%, Cr 35%"}, {"frequency_cm-1": 227, "symmetry": "Bu", "allowed_in": "infrared", "gruneisen_parameter": 1.61, "slope_cm-1_per_GPa": 3.3, "kinetic_energy_and_motion": "Cr 71%, O 28%"}, {"frequency_cm-1": 228, "symmetry": "Ag", "allowed_in": "Raman", "gruneisen_parameter": 1.21, "slope_cm-1_per_GPa": 2.5, "kinetic_energy_and_motion": "O 65%, Cr 34%"}, {"frequency_cm-1": 271, "symmetry": "Au", "allowed_in": "infrared", "gruneisen_parameter": 0.78, "slope_cm-1_per_GPa": 1.9, "kinetic_energy_and_motion": "Cr 60%, O 40%"}, {"frequency_cm-1": 275, "symmetry": "Bu", "allowed_in": "infrared", "gruneisen_parameter": 0.74, "slope_cm-1_per_GPa": 1.9, "kinetic_energy_and_motion": "Cr 68%, O 31%"}, {"frequency_cm-1": 301, "symmetry": "Bg", "allowed_in": "Raman", "gruneisen_parameter": 0.96, "slope_cm-1_per_GPa": 2.6, "kinetic_energy_and_motion": "O 90%"}, {"frequency_cm-1": 303, "symmetry": "Ag", "allowed_in": "Raman", "gruneisen_parameter": 1.0, "slope_cm-1_per_GPa": 2.8, "kinetic_energy_and_motion": "Cr 56%, O 43%"}, {"frequency_cm-1": 303, "symmetry": "Au", "allowed_in": "infrared", "gruneisen_parameter": 0.83, "slope_cm-1_per_GPa": 2.3, "kinetic_energy_and_motion": "O 91%"}, {"frequency_cm-1": 303, "symmetry": "Bu", "allowed_in": "infrared", "gruneisen_parameter": 0.85, "slope_cm-1_per_GPa": 2.4, "kinetic_energy_and_motion": "O 83%, Cr 17%"}, {"frequency_cm-1": 304, "symmetry": "Ag", "allowed_in": "Raman", "gruneisen_parameter": 0.91, "slope_cm-1_per_GPa": 2.5, "kinetic_energy_and_motion": "O 76%, Cr 24%"}, {"frequency_cm-1": 323, "symmetry": "Bu", "allowed_in": "infrared", "gruneisen_parameter": 0.45, "slope_cm-1_per_GPa": 1.3, "kinetic_energy_and_motion": "Cr 55%, O 45%"}, {"frequency_cm-1": 326, "symmetry": "Au", "allowed_in": "infrared", "gruneisen_parameter": 0.43, "slope_cm-1_per_GPa": 1.3, "kinetic_energy_and_motion": "Cr 55%, O 45%"}, {"frequency_cm-1": 332, "symmetry": "Bg", "allowed_in": "Raman", "gruneisen_parameter": 0.37, "slope_cm-1_per_GPa": 1.1, "kinetic_energy_and_motion": "O 75%, Cr 25%"}, {"frequency_cm-1": 336, "symmetry": "Bu", "allowed_in": "infrared", "gruneisen_parameter": 0.46, "slope_cm-1_per_GPa": 1.4, "kinetic_energy_and_motion": "O 71%, Cr 28%"}, {"frequency_cm-1": 336, "symmetry": "Ag", "allowed_in": "Raman", "gruneisen_parameter": 0.23, "slope_cm-1_per_GPa": 0.7, "kinetic_energy_and_motion": "O 62%, Cr 38%"}, {"frequency_cm-1": 351, "symmetry": "Bg", "allowed_in": "Raman", "gruneisen_parameter": 0.79, "slope_cm-1_per_GPa": 2.5, "kinetic_energy_and_motion": "O 63%, Cr 37%"}, {"frequency_cm-1": 374, "symmetry": "Bu", "allowed_in": "infrared", "gruneisen_parameter": 0.64, "slope_cm-1_per_GPa": 2.2, "kinetic_energy_and_motion": "O 80%, Cr 19%"}, {"frequency_cm-1": 378, "symmetry": "Ag", "allowed_in": "Raman", "gruneisen_parameter": 0.82, "slope_cm-1_per_GPa": 2.8, "kinetic_energy_and_motion": "O 61%, Cr 39%"}, {"frequency_cm-1": 387, "symmetry": "Au", "allowed_in": "infrared", "gruneisen_parameter": 0.48, "slope_cm-1_per_GPa": 1.7, "kinetic_energy_and_motion": "O 76%, Cr 24%"}, {"frequency_cm-1": 393, "symmetry": "Bg", "allowed_in": "Raman", "gruneisen_parameter": 0.78, "slope_cm-1_per_GPa": 2.8, "kinetic_energy_and_motion": "O 93%"}, {"frequency_cm-1": 393, "symmetry": "Ag", "allowed_in": "Raman", "gruneisen_parameter": 0.72, "slope_cm-1_per_GPa": 2.6, "kinetic_energy_and_motion": "O 84%, Cr 16%"}, {"frequency_cm-1": 398, "symmetry": "Bu", "allowed_in": "infrared", "gruneisen_parameter": 0.56, "slope_cm-1_per_GPa": 2.0, "kinetic_energy_and_motion": "Cr 76%, O 24%"}, {"frequency_cm-1": 424, "symmetry": "Ag", "allowed_in": "Raman", "gruneisen_parameter": 0.76, "slope_cm-1_per_GPa": 3.0, "kinetic_energy_and_motion": "O 95%; stretches Cr–O"}, {"frequency_cm-1": 427, "symmetry": "Bu", "allowed_in": "infrared", "gruneisen_parameter": 0.92, "slope_cm-1_per_GPa": 3.6, "kinetic_energy_and_motion": "O 94%"}, {"frequency_cm-1": 436, "symmetry": "Au", "allowed_in": "infrared", "gruneisen_parameter": 0.96, "slope_cm-1_per_GPa": 3.9, "kinetic_energy_and_motion": "O 96%; stretches Cr–O"}, {"frequency_cm-1": 497, "symmetry": "Bg", "allowed_in": "Raman", "gruneisen_parameter": 0.89, "slope_cm-1_per_GPa": 4.1, "kinetic_energy_and_motion": "O 88%; stretches Cr–O"}, {"frequency_cm-1": 516, "symmetry": "Bu", "allowed_in": "infrared", "gruneisen_parameter": 0.79, "slope_cm-1_per_GPa": 3.7, "kinetic_energy_and_motion": "O 70%, Cr 30%; stretches Cr–O"}, {"frequency_cm-1": 529, "symmetry": "Ag", "allowed_in": "Raman", "gruneisen_parameter": 0.95, "slope_cm-1_per_GPa": 4.6, "kinetic_energy_and_motion": "O 94%; stretches Cr–O"}, {"frequency_cm-1": 535, "symmetry": "Au", "allowed_in": "infrared", "gruneisen_parameter": 0.99, "slope_cm-1_per_GPa": 4.8, "kinetic_energy_and_motion": "O 71%, Cr 29%; stretches Cr–O"}, {"frequency_cm-1": 548, "symmetry": "Bu", "allowed_in": "infrared", "gruneisen_parameter": 0.92, "slope_cm-1_per_GPa": 4.6, "kinetic_energy_and_motion": "O 71%, Cr 29%; stretches Cr–O"}, {"frequency_cm-1": 568, "symmetry": "Ag", "allowed_in": "Raman", "gruneisen_parameter": 0.87, "slope_cm-1_per_GPa": 4.5, "kinetic_energy_and_motion": "O 82%, Cr 18%; stretches Cr–O"}, {"frequency_cm-1": 623, "symmetry": "Bu", "allowed_in": "infrared", "gruneisen_parameter": 0.86, "slope_cm-1_per_GPa": 4.9, "kinetic_energy_and_motion": "O 82%, Cr 18%; stretches Cr–O"}, {"frequency_cm-1": 657, "symmetry": "Ag", "allowed_in": "Raman", "gruneisen_parameter": 0.78, "slope_cm-1_per_GPa": 4.7, "kinetic_energy_and_motion": "O 99%; stretches Cr–O"}, {"frequency_cm-1": 669, "symmetry": "Bu", "allowed_in": "infrared", "gruneisen_parameter": 1.33, "slope_cm-1_per_GPa": 8.2, "kinetic_energy_and_motion": "O 78%, Cr 22%; stretches Cr–O"}, {"frequency_cm-1": 669, "symmetry": "Ag", "allowed_in": "Raman", "gruneisen_parameter": 1.34, "slope_cm-1_per_GPa": 8.2, "kinetic_energy_and_motion": "O 78%, Cr 22%; stretches Cr–O"}, {"frequency_cm-1": 671, "symmetry": "Au", "allowed_in": "infrared", "gruneisen_parameter": 1.34, "slope_cm-1_per_GPa": 8.2, "kinetic_energy_and_motion": "O 79%, Cr 21%; stretches Cr–O"}, {"frequency_cm-1": 672, "symmetry": "Bg", "allowed_in": "Raman", "gruneisen_parameter": 1.34, "slope_cm-1_per_GPa": 8.2, "kinetic_energy_and_motion": "O 79%, Cr 21%; stretches Cr–O"}, {"frequency_cm-1": 774, "symmetry": "Bu", "allowed_in": "infrared", "gruneisen_parameter": 1.08, "slope_cm-1_per_GPa": 7.7, "kinetic_energy_and_motion": "O 92%; stretches Cr–O"}, {"frequency_cm-1": 776, "symmetry": "Ag", "allowed_in": "Raman", "gruneisen_parameter": 1.15, "slope_cm-1_per_GPa": 8.2, "kinetic_energy_and_motion": "O 87%; stretches Cr–O"}, {"frequency_cm-1": 811, "symmetry": "Ag", "allowed_in": "Raman", "gruneisen_parameter": 0.47, "slope_cm-1_per_GPa": 3.5, "kinetic_energy_and_motion": "O 83%, Cr 17%; stretches Cr–O"}, {"frequency_cm-1": 849, "symmetry": "Bu", "allowed_in": "infrared", "gruneisen_parameter": 0.58, "slope_cm-1_per_GPa": 4.5, "kinetic_energy_and_motion": "O 81%, Cr 19%; stretches Cr–O"}], "bulk_modulus_GPa": 109, "percent_change_of_axes_for_1_percent_of_volume": {"a": 0.36, "b": 0.36, "c": 0.28}}, "ground_state": {"method": "r²SCAN+U", "program": "dft", "energy_above_hull_meV_per_atom": 0, "magnetic_order": "ferrimagnetic"}, "notes_on_the_results": {"notes": ["Those differ slightly, which adds to the error of any difference between the runs, and can by itself fail a check.", "The lowest frequency is too near zero to tell whether the crystal would distort, since for such a vibration a real one under 60 cm⁻¹ can't be told from an imaginary one.", "Its harmonic spectrum, by frozen waves, has a mode of 29i cm⁻¹ at Γ, so the crystal may distort at 0 K, and all of this is for the undistorted structure.", "The remaining notes are on the crystal's structure and ground state.", "The crystal's structure is within 0.1 Å of space group P-3m1.", "The crystal's relaxation began in space group P-3m1 with 24 atoms in the primitive cell, and didn't keep that symmetry."]}, "run_times": {"this_property": ["r²SCAN+U relaxation in a fixed cell, 7 runs (24 atoms, 120 k-points, spin-polarised): from 47 s (2 steps) to 1.7 min (7 steps) on 16 vCPUs (AMD EPYC), summing to 9.1 min.", "r²SCAN+U finite-difference Γ-point phonons with their ground state (24 atoms, 120 k-points, spin-polarised): 38 min on 16 vCPUs (Intel Xeon).", "r²SCAN+U finite-difference Γ-point phonons with their ground state, 3 runs (24 atoms, 432 k-points, spin-polarised): 5.0 to 5.2 h each on 16 vCPUs (Intel Xeon), summing to 15 h.", "Together these used 255 vCPU-hours."]}}